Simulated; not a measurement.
{"formula": "CaPt2Al2", "space_group": "P4/nmm", "property": "relaxed structure and formation energy", "method": {"name": "r²SCAN", "program": "our DFT code", "known_error": "On alloys and other crystals with few anions or none in our tests, it missed measured formation enthalpies by 0.05 eV per atom and volumes by 1.5% on average. Its competing phases and elements may have used any of our builds. Put on one zero, their energies agreed within 0.13 meV per atom in nine of ten, but about one magnetic run in fifty ended in another state."}, "notes": ["A learned potential took the relaxation's first steps, and DFT finished it. No distortion of lower symmetry was looked for, except any that an order of spins or orbitals brings, so the crystal may be unstable against one.", "The values with spin–orbit coupling rest on a further run, with no atom moved. All the others leave it out. In our tests on six compounds, our DFT code and VASP differed by 0.01 eV per atom on average in the coupling's effect on the formation energy.", "The hull is built from a list of measured and predicted phases of these elements, in the same method. Most of those were relaxed by a learned potential and then loosely by DFT, which in a few left the potential's cell as it was.", "In our tests the cohesive energies of 22 transition metals missed by 0.4 eV per atom on average, and a compound carries its elements' errors in proportion.", "The states at the Fermi level are averaged over about 0.1 eV.", "A label such as Pt1 counts that element's sites, in the structure's order.", "The formation energy is relative to fcc Ca, fcc Pt and fcc Al."], "values": {"formation_energy_eV_per_atom": -1.101, "energy_above_hull_meV_per_atom": 6, "cohesive_energy_eV_per_atom": 5.23, "band_gap_eV": 0.0, "states_at_fermi_level_per_eV_per_atom": 0.48, "unenhanced_sommerfeld_coefficient_mJ_per_K2_per_mol_of_atoms": 1.14, "density_g_per_cm3": 8.71, "volume_Å3_per_atom": 18.47, "magnetic_order": "none", "formation_energy_with_spin_orbit_eV_per_atom": -1.085, "band_gap_with_spin_orbit_eV": 0.0, "states_at_fermi_level_with_spin_orbit_per_eV_per_atom": 0.45, "dimensions_of_bonding": 3, "is_polar": false, "nearest_neighbours_Å": {"Pt–Al": 2.5, "Ca–Pt": 3.18}, "neighbours": {"Ca": "8 Pt (4 at 3.18 and 4 at 3.39 Å) and 8 Al (4 at 3.21 and 4 at 3.38 Å)", "Pt1": "4 Al at 2.50 Å, 4 Pt at 2.94 Å and 4 Ca at 3.39 Å [distorted cuboctahedron]", "Pt2": "5 Al (1 at 2.50 and 4 at 2.53 Å) and 4 Ca at 3.18 Å", "Al1": "4 Pt at 2.53 Å, 4 Al at 2.94 Å and 4 Ca at 3.38 Å [distorted cuboctahedron]", "Al2": "5 Pt at 2.50 Å and 4 Ca at 3.21 Å"}, "lowest_mixture_of_other_formulas": [{"formula": "Pt2Al3", "space_group": "P-3m1", "share_of_atoms": 0.5, "formation_energy_eV_per_atom": -1.083, "structure_is_from": "the Materials Project"}, {"formula": "Ca2Pt2Al", "space_group": "C2/c", "share_of_atoms": 0.5, "formation_energy_eV_per_atom": -1.086, "structure_is_from": "the Materials Project"}], "energy_above_that_mixture_meV_per_atom": -17}, "structure": {"origin_choice": 2, "cell": {"a": 4.157, "c": 10.691}, "sites": [["Ca", "2c", 0.25, 0.25, 0.2504], ["Pt", "2a", 0.75, 0.25, 0], ["Pt", "2c", 0.25, 0.25, 0.6353], ["Al", "2b", 0.75, 0.25, 0.5], ["Al", "2c", 0.25, 0.25, 0.8694]], "relaxed_in": "r²SCAN", "before_relaxation": {"source": "a calculated one from the Alexandria database", "space_group": "P4/nmm", "origin_choice": 2, "cell": {"a": 4.346, "c": 10.1}, "sites": [["Ca", "2c", 0.25, 0.25, 0.2437], ["Pt", "2a", 0.75, 0.25, 0], ["Pt", "2c", 0.25, 0.25, 0.6311], ["Al", "2b", 0.75, 0.25, 0.5], ["Al", "2c", 0.25, 0.25, 0.8762]]}}, "notes_on_the_results": {"notes": ["The crystal lies 6 meV per atom above another structure of this formula, one from OQMD in space group I4/mmm. That structure has a formation energy of −1.108 eV per atom and 18.7 Å³ per atom, and is listed with 5 atoms in its primitive cell. On its own mesh of k-points, that structure's gap is zero in r²SCAN.", "No lower state came from starting with parallel spins. The first, coarse run had moments, which died in the relaxation."]}, "run_times": {"relaxation_and_ground_state": ["The learned potential PET-MAD, first guess at the structure, which DFT may not use (10 atoms): 9 s on 4 vCPUs (AMD EPYC).", "Our DFT code, r²SCAN single point, 5 runs (10 atoms): from 8 s (196 k-points, light settings) to 12 s (486 k-points) on 4 vCPUs (AMD EPYC), summing to 52 s.", "Our DFT code, r²SCAN relaxation, 2 runs (10 atoms, 196 k-points, spin-polarised, 9 steps): 16 to 18 s each on 16 vCPUs (AMD EPYC).", "Our DFT code, r²SCAN single point with band energies (10 atoms, 256 k-points, bands at 126 k-points): 6 s on 16 vCPUs (AMD EPYC).", "Our DFT code, r²SCAN single point with density of states (10 atoms, 147 k-points, 1,176-point k-mesh for the density of states): 9 s on 4 vCPUs (AMD EPYC).", "Our DFT code, r²SCAN+SOC single point with density of states (10 atoms, 147 k-points, 1,176-point k-mesh for the density of states): 21 s on 16 vCPUs (AMD EPYC).", "Together these used 21 vCPU-minutes."]}}